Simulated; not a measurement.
{"material": "amorphous SiO₂/largely crystalline HfO₂ with an oxide layer of 50% In and 50% Th", "family": "dipole layers between amorphous silica and largely crystalline hafnia", "design": {"dopant": "Th", "codopant": "In", "share": 50}, "added_cations_1e14_per_cm2": {"In": 3.63, "Th": 3.63}, "method": "Learned potentials made this structure. NEP89 quenched the two films, and PET-MAD relaxed them, and then, with every mass set to 25 u, melted the middle of the stack at 5000 K, held it at 3200 K for 4.5 ps, cooled it to 1400 K in 9 ps and then to 100 K, and relaxed it. r²SCAN at 500 eV (PAW, Γ point, dipole correction) then relaxed it for up to 12 steps, towards 0.12 eV/Å. Atoms tagged 0 stayed where the potentials put them, and those tagged 2 moved as one body. The undoped stacks' and crystalline oxides' values were calculated beforehand in the DFT code, with the same PAW files. A threshold shift is the vacuum step of a blank, which is the same stack with a layer of HfO₂, less this stack's.", "check_against_measurements": "This method missed its check: for six elements, differences between mean shifts were 0.32 V off, where 0.25 was allowed and predicting no change gives 0.44. That supports a large change's direction, and not its size. The other quantities are unchecked. No measured shift was compared for In. No measured shift was compared for Th.", "limits": "There is no silicon channel, gate metal or fixed charge, and the layer was put at the interface by hand. The potentials have no explicit long-range electrostatics. PET-MAD's energies favour large dipoles more than r²SCAN's do, so it probably exaggerates differences between layers. The slab's free faces can set its gap. The melt's height is fixed by an assumed volume for each oxide, which the added thickness mostly repeats.", "note": "This is one small glass. Its step scatters from glass to glass by 0.6 to 1.2 V, depending on the layer, so only the mean of many is a prediction. A state's shares are as the DFT code divides it among the atoms, and another division would give other shares.", "zero_of_the_shifts": "The blank only adds HfO₂ to HfO₂, which should shift nothing, yet its vacuum step lies 0.26 ± 0.05 V from that of the stack with no layer, for an unknown cause. So the zero of these shifts is unsure by about that much, and those from the blank were mostly more negative than the measured ones. This layer's mean shift is negative from the blank and positive from the stack with no layer, so the calculation doesn't show which way it moves a threshold.", "threshold_shift_of_all_cells_V": {"mean": -0.2, "standard_error": 0.065, "cells": 126, "mean_from_the_stack_with_no_layer": 0.063}, "r2SCAN": {"vacuum_step_hafnia_less_silica_eV": -1.207, "slab_gap_eV": 3.311, "highest_filled_state_shares": {"O": 0.94, "Si": 0.01, "Hf": 0.02, "Th": 0.02, "In": 0.02}, "lowest_empty_state_shares": {"O": 0.5, "Si": 0.02, "Hf": 0.05, "Th": 0.02, "In": 0.4}, "threshold_shift_V": -0.286, "largest_force_left_eV_per_angstrom": 0.101, "dopants": {"In": {"effective_coordination_number": 4.75, "oxygen_bond_angstrom": 2.125, "share_of_its_oxygens_on_Si": 0.32, "share_of_its_oxygens_on_Hf": 0.63}, "Th": {"effective_coordination_number": 6.35, "oxygen_bond_angstrom": 2.373, "share_of_its_oxygens_on_Si": 0.18, "share_of_its_oxygens_on_Hf": 0.77}}, "Si_O_Si_bridges": 44, "oxygens_on_one_Si": 8, "O_O_bonds": 0}, "HSE06_on_that_structure": {"vacuum_step_hafnia_less_silica_eV": -1.314, "slab_gap_eV": 4.41}, "structure_from_the_learned_potentials": {"cell_angstrom": [10.5, 10.5, 30.0], "elements": "O Si Si O O Si Si O O Si O O Si O O O O O Si O O O O O O O O O Si O O Si O O O Si Si O O O Si O O O Si O O Si O O Si Si Si O Si O O O O Si O O Si Si Si O Si Si O O O O Hf Hf O Hf Hf O O O Hf Hf O O O O O O O O O O Hf O O O Hf Hf Hf O O O O O O Hf O Hf O O O O O O O O O Hf Hf Hf O O O Hf O O O Hf O O Hf Hf Hf O O Hf O O Hf O O Hf O Hf O O O O Th O O O O O O O Th Th In Th In O O In In O", "tags": "1000101111101001001100001010101011101111000010000101110001101010001001101211121122121222121222211212211122211212112222212111111212112122221111221111111111111111111111", "positions_angstrom": [[10.212, 10.26, 10.575], [2.773, 7.508, 6.369], [5.548, 6.995, 7.173], [3.584, 1.217, 8.114], [2.844, 1.741, 10.6], [3.217, 6.475, 8.879], [0.057, 4.683, 10.707], [2.753, 3.515, 12.674], [4.264, 10.097, 10.269], [4.515, 9.776, 11.887], [8.296, 2.527, 9.485], [2.497, 7.604, 7.969], [3.153, 4.614, 13.805], [8.548, 8.969, 6.211], [0.393, 4.509, 6.948], [1.807, 7.828, 12.613], [6.854, 7.806, 7.685], [10.115, 5.268, 9.311], [4.0, 1.08, 9.683], [4.765, 8.179, 12.066], [9.142, 8.653, 8.782], [6.147, 5.694, 6.412], [2.276, 0.732, 5.982], [8.913, 0.657, 7.748], [1.232, 3.629, 10.554], [10.33, 0.14, 5.604], [0.408, 10.308, 13.305], [8.212, 4.478, 7.655], [9.98, 9.722, 12.15], [4.796, 1.503, 5.832], [4.987, 4.389, 18.485], [2.027, 4.667, 6.901], [2.92, 6.709, 10.43], [8.432, 10.304, 12.675], [5.324, 2.005, 10.004], [0.05, 9.358, 9.202], [5.373, 3.627, 9.832], [3.398, 10.379, 12.823], [5.921, 0.038, 12.273], [6.566, 2.256, 20.251], [6.69, 4.342, 7.112], [7.545, 0.778, 5.488], [4.416, 7.71, 6.217], [2.776, 3.269, 6.492], [7.304, 0.536, 11.689], [5.593, 3.934, 8.254], [2.401, 5.958, 5.934], [9.656, 5.201, 7.763], [9.346, 6.672, 7.152], [7.592, 2.108, 11.966], [8.824, 0.057, 6.216], [2.714, 3.266, 11.09], [1.586, 7.298, 11.123], [0.916, 8.194, 9.975], [1.202, 10.078, 6.309], [2.55, 5.073, 8.39], [4.798, 6.534, 8.533], [9.232, 4.115, 11.467], [3.956, 4.124, 10.426], [6.364, 1.635, 6.245], [6.651, 4.195, 10.667], [6.475, 1.238, 7.827], [7.96, 3.263, 10.904], [3.366, 1.736, 6.599], [7.773, 1.135, 8.81], [0.888, 9.844, 7.9], [4.716, 7.189, 13.363], [8.456, 7.984, 7.477], [6.737, 3.186, 6.0], [0.645, 5.945, 11.55], [7.486, 0.178, 10.105], [1.851, 8.677, 5.716], [4.372, 8.653, 20.322], [4.595, 2.219, 24.086], [9.574, 10.191, 16.426], [8.097, 3.601, 20.438], [1.035, 9.077, 20.273], [2.844, 1.07, 24.51], [9.854, 5.247, 16.058], [4.527, 9.538, 18.385], [2.841, 10.136, 22.983], [6.347, 10.135, 22.981], [9.975, 7.846, 19.557], [4.594, 3.472, 22.504], [9.708, 8.138, 12.313], [6.346, 8.762, 24.451], [9.844, 8.761, 24.463], [8.105, 8.724, 22.5], [0.898, 8.058, 15.233], [2.842, 6.323, 24.512], [6.245, 9.766, 20.692], [4.594, 0.747, 22.696], [9.842, 4.881, 22.987], [8.094, 6.0, 22.692], [6.345, 1.07, 24.509], [1.224, 1.685, 19.129], [8.27, 8.807, 20.353], [4.594, 7.469, 24.083], [4.72, 8.78, 16.328], [1.086, 8.723, 22.5], [8.097, 3.474, 22.503], [2.402, 7.622, 20.246], [2.869, 10.001, 20.8], [5.379, 6.959, 16.961], [1.093, 0.751, 22.694], [2.841, 4.883, 22.99], [4.593, 5.997, 22.697], [0.828, 3.289, 20.306], [6.325, 4.74, 20.841], [6.346, 3.511, 24.458], [7.14, 7.26, 20.07], [8.096, 0.75, 22.691], [9.878, 10.026, 20.963], [4.616, 6.829, 19.515], [1.093, 3.472, 22.507], [2.84, 8.763, 24.451], [6.344, 6.322, 24.51], [8.096, 2.217, 24.085], [6.344, 4.884, 22.986], [8.565, 3.847, 16.988], [4.595, 8.722, 22.5], [6.199, 6.748, 13.789], [4.185, 1.75, 19.47], [6.405, 6.136, 18.687], [8.334, 10.122, 18.81], [1.086, 4.466, 18.782], [9.849, 4.571, 20.933], [8.096, 7.469, 24.082], [7.998, 1.954, 17.485], [9.84, 3.509, 24.461], [9.848, 1.014, 18.094], [4.867, 3.575, 16.576], [1.091, 7.47, 24.084], [0.849, 9.817, 18.349], [9.841, 6.318, 24.512], [9.844, 10.131, 22.985], [9.844, 1.066, 24.512], [1.092, 5.998, 22.696], [4.765, 3.438, 20.337], [7.97, 6.944, 17.476], [8.768, 7.697, 15.001], [1.217, 4.475, 16.688], [2.844, 3.512, 24.462], [1.093, 2.216, 24.089], [9.464, 2.275, 19.785], [3.061, 10.031, 16.056], [4.29, 4.041, 14.774], [1.773, 4.962, 14.654], [2.875, 0.948, 17.814], [2.844, 3.215, 16.928], [4.013, 8.038, 14.59], [5.092, 1.676, 16.909], [6.428, 9.56, 15.822], [10.387, 2.766, 16.945], [2.877, 4.338, 20.715], [3.762, 5.907, 13.051], [0.026, 6.697, 13.831], [6.346, 0.726, 18.646], [7.039, 6.574, 15.607], [10.142, 7.882, 17.211], [2.686, 5.92, 19.161], [6.825, 4.405, 16.132], [7.955, 4.604, 18.693], [8.286, 9.742, 14.882], [2.163, 9.448, 14.131], [1.685, 6.382, 17.334]]}, "structure_after_r2SCAN": {"cell_angstrom": [10.5, 10.5, 30.0], "elements": "O Si Si O O Si Si O O Si O O Si O O O O O Si O O O O O O O O O Si O O Si O O O Si Si O O O Si O O O Si O O Si O O Si Si Si O Si O O O O Si O O Si Si Si O Si Si O O O O Hf Hf O Hf Hf O O O Hf Hf O O O O O O O O O O Hf O O O Hf Hf Hf O O O O O O Hf O Hf O O O O O O O O O Hf Hf Hf O O O Hf O O O Hf O O Hf Hf Hf O O Hf O O Hf O O Hf O Hf O O O O Th O O O O O O O Th Th In Th In O O In In O", "tags": "1000101111101001001100001010101011101111000010000101110001101010001001101211121122121222121222211212211122211212112222212111111212112122221111221111111111111111111111", "positions_angstrom": [[10.235, 10.326, 10.509], [2.773, 7.508, 6.369], [5.548, 6.995, 7.173], [3.584, 1.217, 8.114], [2.85, 1.757, 10.584], [3.217, 6.475, 8.879], [0.06, 4.687, 10.703], [2.726, 3.57, 12.637], [4.3, 10.116, 10.204], [4.529, 9.801, 11.817], [8.298, 2.527, 9.482], [2.497, 7.604, 7.969], [3.172, 4.719, 13.699], [8.548, 8.969, 6.211], [0.393, 4.509, 6.948], [1.8, 7.883, 12.571], [6.854, 7.806, 7.685], [10.115, 5.268, 9.311], [4.011, 1.104, 9.67], [4.792, 8.213, 11.956], [9.142, 8.653, 8.782], [6.147, 5.694, 6.412], [2.276, 0.732, 5.982], [8.913, 0.657, 7.748], [1.224, 3.629, 10.524], [10.33, 0.14, 5.604], [0.407, 10.39, 13.224], [8.212, 4.478, 7.655], [9.986, 9.792, 12.074], [4.796, 1.503, 5.832], [5.048, 4.659, 18.308], [2.027, 4.667, 6.901], [2.911, 6.71, 10.421], [8.451, 10.371, 12.605], [5.332, 2.028, 10.005], [0.05, 9.358, 9.202], [5.375, 3.647, 9.831], [3.391, 10.412, 12.715], [5.917, 0.061, 12.257], [6.609, 2.555, 20.082], [6.69, 4.342, 7.112], [7.545, 0.778, 5.488], [4.416, 7.71, 6.217], [2.776, 3.269, 6.492], [7.287, 0.569, 11.663], [5.593, 3.934, 8.254], [2.401, 5.958, 5.934], [9.656, 5.201, 7.763], [9.346, 6.672, 7.152], [7.548, 2.145, 11.958], [8.824, 0.057, 6.216], [2.709, 3.281, 11.062], [1.584, 7.313, 11.102], [0.914, 8.194, 9.95], [1.202, 10.078, 6.309], [2.55, 5.073, 8.39], [4.798, 6.534, 8.533], [9.237, 4.11, 11.455], [3.953, 4.141, 10.407], [6.364, 1.635, 6.245], [6.66, 4.231, 10.641], [6.475, 1.238, 7.827], [7.952, 3.282, 10.89], [3.366, 1.736, 6.599], [7.773, 1.135, 8.81], [0.888, 9.844, 7.9], [4.747, 7.252, 13.268], [8.456, 7.984, 7.477], [6.737, 3.186, 6.0], [0.646, 5.958, 11.529], [7.476, 0.185, 10.092], [1.851, 8.677, 5.716], [4.432, 8.922, 20.145], [4.65, 2.532, 23.892], [9.654, 10.43, 16.268], [8.15, 3.893, 20.249], [1.097, 9.373, 20.114], [2.899, 1.384, 24.316], [9.895, 5.448, 15.906], [4.602, 9.808, 18.216], [2.897, 10.45, 22.789], [6.402, 10.448, 22.787], [10.038, 8.108, 19.453], [4.65, 3.785, 22.31], [9.711, 8.211, 12.179], [6.402, 9.076, 24.257], [9.9, 9.075, 24.268], [8.161, 9.037, 22.306], [0.905, 8.186, 15.138], [2.897, 6.637, 24.317], [6.302, 10.088, 20.518], [4.65, 1.061, 22.501], [9.897, 5.195, 22.793], [8.149, 6.313, 22.497], [6.401, 1.384, 24.315], [1.254, 1.909, 18.99], [8.332, 9.078, 20.187], [4.649, 7.783, 23.889], [4.77, 8.999, 16.181], [1.141, 9.037, 22.306], [8.152, 3.787, 22.308], [2.459, 7.916, 20.059], [2.932, 10.294, 20.607], [5.437, 7.203, 16.837], [1.149, 1.064, 22.5], [2.896, 5.196, 22.795], [4.648, 6.31, 22.502], [0.854, 3.537, 20.144], [6.381, 5.053, 20.628], [6.401, 3.825, 24.263], [7.125, 7.586, 19.934], [8.152, 1.064, 22.497], [9.935, 10.349, 20.768], [4.646, 7.097, 19.351], [1.148, 3.786, 22.313], [2.895, 9.076, 24.257], [6.399, 6.635, 24.316], [8.152, 2.531, 23.891], [6.399, 5.197, 22.792], [8.599, 4.041, 16.802], [4.65, 9.036, 22.306], [6.224, 6.787, 13.679], [4.23, 2.038, 19.274], [6.461, 6.398, 18.568], [8.388, 10.346, 18.62], [1.126, 4.695, 18.632], [9.896, 4.861, 20.742], [8.151, 7.783, 23.888], [8.054, 2.162, 17.298], [9.895, 3.823, 24.267], [9.906, 1.245, 17.932], [4.935, 3.78, 16.428], [1.146, 7.784, 23.89], [0.916, 10.05, 18.166], [9.896, 6.631, 24.318], [9.9, 10.445, 22.791], [9.899, 1.38, 24.318], [1.147, 6.312, 22.502], [4.818, 3.715, 20.147], [8.024, 7.212, 17.365], [8.776, 7.913, 14.889], [1.264, 4.676, 16.557], [2.899, 3.826, 24.268], [1.148, 2.53, 23.895], [9.493, 2.569, 19.579], [3.093, 10.203, 15.918], [4.345, 4.159, 14.623], [1.816, 5.112, 14.548], [2.91, 1.185, 17.652], [2.903, 3.448, 16.801], [4.069, 8.133, 14.486], [5.142, 1.886, 16.744], [6.459, 9.801, 15.682], [10.454, 2.978, 16.779], [2.933, 4.637, 20.547], [3.77, 5.996, 12.925], [-0.02, 6.818, 13.766], [6.404, 0.988, 18.503], [7.078, 6.781, 15.5], [10.191, 8.132, 17.111], [2.726, 6.185, 18.997], [6.88, 4.6, 15.942], [7.996, 4.851, 18.482], [8.33, 9.954, 14.788], [2.166, 9.535, 14.054], [1.723, 6.602, 17.186]]}, "run_times": ["melt and quench of 2 cells with the learned potential PET-MAD, 64 runs (166 atoms): 2,127 to 7,478 s each on 4 vCPUs (AMD EPYC, Intel Xeon).", "r²SCAN relaxation, 128 runs (166 atoms): 109 to 1,569 s each on 16 vCPUs (AMD EPYC, Intel Xeon).", "HSE06 single point, 4 runs (166 atoms): 486 to 1,029 s each on 16 vCPUs (AMD EPYC, Intel Xeon)."]}